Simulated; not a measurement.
{"material": "amorphous SiO₂/largely crystalline HfO₂ with an oxide layer of 75% Be and 25% Mg", "family": "dipole layers between amorphous silica and largely crystalline hafnia", "design": {"dopant": "Be", "codopant": "Mg", "share": 25}, "added_cations_1e14_per_cm2": {"Be": 5.44, "Mg": 1.81}, "method": "Learned potentials made this structure. NEP89 quenched the two films, and PET-MAD relaxed them, and then, with every mass set to 25 u, melted the middle of the stack at 5000 K, held it at 3200 K for 4.5 ps, cooled it to 1400 K in 9 ps and then to 100 K, and relaxed it. r²SCAN at 500 eV (PAW, Γ point, dipole correction) then relaxed it for up to 12 steps, towards 0.12 eV/Å. Atoms tagged 0 stayed where the potentials put them, and those tagged 2 moved as one body. The undoped stacks' and crystalline oxides' values were calculated beforehand in the DFT code, with the same PAW files. A threshold shift is the vacuum step of a blank, which is the same stack with a layer of HfO₂, less this stack's.", "check_against_measurements": "This method missed its check: for six elements, differences between mean shifts were 0.32 V off, where 0.25 was allowed and predicting no change gives 0.44. That supports a large change's direction, and not its size. The other quantities are unchecked. No measured shift was compared for Be.", "limits": "There is no silicon channel, gate metal or fixed charge, and the layer was put at the interface by hand. The potentials have no explicit long-range electrostatics. PET-MAD's energies favour large dipoles more than r²SCAN's do, so it probably exaggerates differences between layers. The slab's free faces can set its gap. The melt's height is fixed by an assumed volume for each oxide, which the added thickness mostly repeats.", "note": "This is one small glass. Its step scatters from glass to glass by 0.6 to 1.2 V, depending on the layer, so only the mean of many is a prediction. A state's shares are as the DFT code divides it among the atoms, and another division would give other shares.", "zero_of_the_shifts": "The blank only adds HfO₂ to HfO₂, which should shift nothing, yet its vacuum step lies 0.26 ± 0.05 V from that of the stack with no layer, for an unknown cause. So the zero of these shifts is unsure by about that much, and those from the blank were mostly more negative than the measured ones.", "threshold_shift_of_all_cells_V": {"mean": 0.016, "standard_error": 0.08, "cells": 127, "mean_from_the_stack_with_no_layer": 0.277}, "r2SCAN": {"vacuum_step_hafnia_less_silica_eV": -2.257, "slab_gap_eV": 3.604, "highest_filled_state_shares": {"O": 0.95, "Si": 0.03, "Hf": 0.0, "Be": 0.01, "Mg": 0.01}, "lowest_empty_state_shares": {"O": 0.39, "Si": 0.0, "Hf": 0.61, "Be": 0.0, "Mg": 0.0}, "threshold_shift_V": 0.686, "largest_force_left_eV_per_angstrom": 0.094, "dopants": {"Be": {"effective_coordination_number": 3.1, "oxygen_bond_angstrom": 1.566, "share_of_its_oxygens_on_Si": 0.31, "share_of_its_oxygens_on_Hf": 0.62}, "Mg": {"effective_coordination_number": 4.44, "oxygen_bond_angstrom": 2.0, "share_of_its_oxygens_on_Si": 0.75, "share_of_its_oxygens_on_Hf": 0.38}}, "Si_O_Si_bridges": 43, "oxygens_on_one_Si": 10, "O_O_bonds": 0}, "structure_from_the_learned_potentials": {"cell_angstrom": [10.5, 10.5, 28.0], "elements": "O Si Si O O Si Si O O Si O O O O O O Si Si O O O O O Si O O O O O Si O O Si Si Si O O O O O Si O Si O O Si O Si O O O O O O Si Si Si O Si O Si O O O O O Si Si Si O O O O O O O Hf O O Hf Hf O Hf O Hf O O Hf O O O Hf O O Hf O Hf O O Hf O O O O Hf O O O Hf Hf O O O Hf O Hf O Hf O O O Hf O Hf O Hf O O O Hf O O Hf O O Hf O Hf O O O Hf O O O Be Be O Mg Mg Be O Be Be O O O O O Be", "tags": "0111011010010010000011001111000001011000110100110100011000110100110110001221211212112121121222211112112222122112222121112112211212111221221121221111111111111111", "positions_angstrom": [[3.617, 1.126, 7.528], [10.278, 2.143, 11.724], [7.558, 3.843, 11.225], [8.047, 0.248, 10.441], [2.63, 7.328, 5.702], [5.7, 5.658, 12.603], [2.59, 1.581, 11.635], [6.095, 4.151, 5.939], [1.901, 4.866, 16.815], [1.507, 3.139, 6.324], [9.418, 0.23, 6.156], [1.661, 8.22, 9.991], [2.141, 4.634, 6.085], [0.182, 6.115, 6.148], [6.523, 3.013, 10.237], [10.441, 2.784, 5.992], [6.279, 2.517, 6.129], [1.749, 6.162, 6.478], [7.219, 9.412, 7.007], [8.988, 1.961, 8.078], [2.166, 0.11, 12.154], [8.907, 3.022, 11.698], [2.459, 2.173, 5.428], [8.832, 9.543, 7.108], [4.496, 2.989, 14.851], [4.376, 8.685, 11.103], [8.12, 7.874, 10.55], [1.598, 8.001, 12.554], [9.32, 8.074, 6.712], [2.61, 7.685, 8.797], [4.846, 8.746, 6.468], [6.202, 2.205, 7.728], [6.778, 5.261, 6.929], [8.41, 9.337, 11.204], [9.443, 6.507, 7.084], [10.308, 1.383, 10.279], [6.697, 4.352, 12.477], [1.699, 2.822, 7.919], [9.465, 6.393, 8.715], [7.808, 2.2, 5.677], [0.705, 7.918, 11.226], [5.676, 6.41, 11.134], [3.26, 8.761, 6.245], [10.324, 6.579, 11.123], [5.09, 1.649, 5.412], [9.194, 1.832, 6.454], [2.932, 1.646, 10.04], [6.666, 9.992, 13.85], [9.324, 9.931, 8.607], [8.172, 5.162, 10.534], [3.969, 6.852, 9.111], [2.619, 8.9, 7.723], [6.53, 4.688, 8.429], [10.184, 1.205, 13.094], [4.472, 1.608, 14.062], [3.077, 2.262, 8.555], [6.088, 8.315, 7.375], [6.265, 6.781, 6.884], [8.961, 6.496, 10.232], [3.905, 1.907, 12.536], [3.602, 1.123, 5.898], [3.506, 0.44, 14.777], [8.343, 5.433, 6.584], [1.749, 6.509, 8.085], [7.675, 9.537, 12.637], [10.075, 9.174, 11.435], [5.746, 3.326, 8.806], [9.12, 0.862, 9.321], [5.043, 7.6, 10.179], [5.972, 8.356, 9.007], [3.092, 10.142, 5.395], [4.138, 3.494, 8.656], [4.38, 2.976, 18.106], [0.247, 7.946, 20.582], [0.296, 9.697, 22.536], [1.057, 6.418, 14.738], [1.661, 9.695, 21.062], [1.104, 8.286, 16.653], [6.482, 0.998, 16.996], [6.91, 2.689, 21.08], [0.301, 7.844, 18.415], [5.499, 0.944, 20.592], [7.994, 2.503, 17.203], [1.555, 2.643, 18.971], [9.502, 4.44, 22.172], [9.037, 7.214, 15.554], [8.354, 9.693, 22.602], [0.726, 4.466, 18.386], [0.676, 3.681, 14.853], [8.022, 4.438, 20.793], [6.736, 6.297, 18.915], [6.91, 6.19, 21.08], [3.097, 9.694, 22.596], [8.356, 6.193, 22.602], [1.661, 2.694, 21.059], [6.275, 9.574, 18.799], [5.217, 7.699, 18.437], [1.327, 2.658, 11.848], [9.774, 5.866, 17.975], [6.913, 9.691, 21.075], [8.823, 8.284, 17.998], [4.035, 8.299, 16.918], [5.54, 2.689, 22.552], [5.495, 4.438, 20.594], [1.66, 6.196, 21.061], [2.776, 7.946, 20.778], [4.239, 5.878, 18.199], [8.025, 7.941, 20.788], [9.5, 7.942, 22.172], [5.654, 4.4, 18.486], [4.18, 5.555, 15.653], [5.496, 7.934, 20.593], [8.355, 2.688, 22.605], [9.502, 0.942, 22.171], [5.541, 6.187, 22.552], [2.683, 9.73, 16.228], [0.245, 4.444, 20.58], [5.068, 1.168, 18.435], [7.703, 9.626, 15.139], [6.262, 6.553, 13.856], [0.297, 2.695, 22.537], [10.494, 1.946, 14.984], [6.808, 2.679, 18.995], [4.243, 4.443, 22.174], [5.54, 9.691, 22.543], [4.926, 7.392, 15.097], [1.017, 0.79, 16.401], [2.779, 0.943, 20.776], [8.954, 0.586, 17.864], [4.244, 7.942, 22.174], [9.866, 2.985, 17.793], [3.093, 8.176, 14.512], [0.416, 1.064, 18.348], [2.774, 4.447, 20.778], [0.296, 6.193, 22.538], [7.597, 9.738, 17.245], [0.25, 0.949, 20.58], [4.245, 0.942, 22.172], [1.114, 9.711, 18.916], [6.445, 7.714, 16.726], [8.027, 0.941, 20.785], [8.09, 6.401, 17.103], [3.098, 2.694, 22.588], [3.098, 6.196, 22.593], [7.201, 4.466, 17.05], [8.918, 8.596, 14.818], [1.211, 5.016, 15.351], [8.639, 2.179, 15.402], [3.566, 9.243, 12.732], [0.564, 9.904, 12.986], [1.941, 7.309, 13.9], [3.541, 0.194, 17.741], [0.217, 7.634, 15.366], [3.34, 5.433, 16.936], [1.513, 6.293, 19.022], [6.021, 0.98, 13.868], [5.381, 9.041, 13.928], [4.252, 5.172, 13.12], [10.339, 8.978, 14.49], [4.286, 4.45, 14.493]]}, "structure_after_r2SCAN": {"cell_angstrom": [10.5, 10.5, 28.0], "elements": "O Si Si O O Si Si O O Si O O O O O O Si Si O O O O O Si O O O O O Si O O Si Si Si O O O O O Si O Si O O Si O Si O O O O O O Si Si Si O Si O Si O O O O O Si Si Si O O O O O O O Hf O O Hf Hf O Hf O Hf O O Hf O O O Hf O O Hf O Hf O O Hf O O O O Hf O O O Hf Hf O O O Hf O Hf O Hf O O O Hf O Hf O Hf O O O Hf O O Hf O O Hf O Hf O O O Hf O O O Be Be O Mg Mg Be O Be Be O O O O O Be", "tags": "0111011010010010000011001111000001011000110100110100011000110100110110001221211212112121121222211112112222122112222121112112211212111221221121221111111111111111", "positions_angstrom": [[3.617, 1.126, 7.528], [10.212, 2.304, 11.648], [7.471, 3.959, 11.228], [7.944, 0.309, 10.353], [2.63, 7.328, 5.702], [5.632, 5.79, 12.613], [2.514, 1.773, 11.608], [6.095, 4.151, 5.939], [1.681, 5.206, 16.708], [1.507, 3.139, 6.324], [9.418, 0.23, 6.156], [1.601, 8.238, 9.941], [2.141, 4.634, 6.085], [0.182, 6.115, 6.148], [6.464, 3.069, 10.273], [10.441, 2.784, 5.992], [6.279, 2.517, 6.129], [1.749, 6.162, 6.478], [7.219, 9.412, 7.007], [8.988, 1.961, 8.078], [2.106, 0.314, 12.164], [8.843, 3.16, 11.654], [2.459, 2.173, 5.428], [8.832, 9.543, 7.108], [4.483, 3.238, 14.827], [4.277, 8.762, 10.997], [8.063, 7.945, 10.5], [1.507, 8.209, 12.477], [9.32, 8.074, 6.712], [2.61, 7.685, 8.797], [4.846, 8.746, 6.468], [6.202, 2.205, 7.728], [6.778, 5.261, 6.929], [8.324, 9.415, 11.127], [9.443, 6.507, 7.084], [10.234, 1.42, 10.288], [6.636, 4.488, 12.5], [1.699, 2.822, 7.919], [9.465, 6.393, 8.715], [7.808, 2.2, 5.677], [0.614, 8.026, 11.163], [5.66, 6.535, 11.155], [3.26, 8.761, 6.245], [10.24, 6.681, 11.144], [5.09, 1.649, 5.412], [9.194, 1.832, 6.454], [2.909, 1.678, 10.04], [6.535, 10.203, 13.704], [9.324, 9.931, 8.607], [8.071, 5.272, 10.527], [3.969, 6.852, 9.111], [2.619, 8.9, 7.723], [6.53, 4.688, 8.429], [10.126, 1.413, 13.043], [4.396, 1.87, 14.01], [3.077, 2.262, 8.555], [6.088, 8.315, 7.375], [6.265, 6.781, 6.884], [8.91, 6.564, 10.206], [3.776, 2.202, 12.525], [3.602, 1.123, 5.898], [3.444, 0.739, 14.778], [8.343, 5.433, 6.584], [1.749, 6.509, 8.085], [7.586, 9.654, 12.563], [9.99, 9.292, 11.352], [5.746, 3.326, 8.806], [9.086, 0.872, 9.296], [5.008, 7.653, 10.152], [5.972, 8.356, 9.007], [3.092, 10.142, 5.395], [4.138, 3.494, 8.656], [4.136, 3.337, 17.998], [-0.025, 8.323, 20.435], [0.024, 10.075, 22.39], [0.874, 6.709, 14.644], [1.389, 10.073, 20.915], [0.898, 8.597, 16.541], [6.25, 1.353, 16.842], [6.638, 3.066, 20.934], [0.048, 8.199, 18.271], [5.227, 1.321, 20.445], [7.756, 2.866, 17.009], [1.283, 3.009, 18.838], [9.23, 4.817, 22.026], [8.856, 7.511, 15.399], [8.082, 10.07, 22.455], [0.463, 4.823, 18.244], [0.507, 3.972, 14.733], [7.75, 4.816, 20.647], [6.501, 6.653, 18.773], [6.638, 6.567, 20.933], [2.825, 10.071, 22.45], [8.084, 6.57, 22.455], [1.389, 3.072, 20.912], [6.063, 9.945, 18.678], [4.993, 8.065, 18.319], [1.248, 2.85, 11.726], [9.517, 6.213, 17.832], [6.641, 10.068, 20.929], [8.583, 8.633, 17.829], [3.828, 8.636, 16.802], [5.268, 3.066, 22.406], [5.223, 4.816, 20.447], [1.388, 6.573, 20.915], [2.504, 8.323, 20.631], [3.998, 6.252, 18.097], [7.753, 8.318, 20.642], [9.228, 8.319, 22.025], [5.417, 4.764, 18.322], [3.997, 5.833, 15.583], [5.224, 8.312, 20.447], [8.083, 3.066, 22.459], [9.23, 1.32, 22.024], [5.269, 6.565, 22.406], [2.496, 10.064, 16.13], [-0.027, 4.822, 20.434], [4.845, 1.534, 18.291], [7.541, 9.92, 15.022], [6.128, 6.718, 13.878], [0.025, 3.072, 22.391], [10.298, 2.25, 14.882], [6.578, 3.058, 18.842], [3.971, 4.82, 22.028], [5.268, 10.069, 22.396], [4.764, 7.673, 15.013], [0.816, 1.104, 16.288], [2.507, 1.321, 20.629], [8.712, 0.958, 17.726], [3.972, 8.319, 22.028], [9.637, 3.34, 17.586], [2.94, 8.456, 14.425], [0.166, 1.421, 18.209], [2.502, 4.825, 20.631], [0.024, 6.57, 22.392], [7.373, 10.103, 17.112], [-0.022, 1.326, 20.433], [3.973, 1.319, 22.026], [0.855, 10.072, 18.78], [6.222, 8.068, 16.597], [7.755, 1.319, 20.639], [7.862, 6.744, 16.92], [2.826, 3.072, 22.442], [2.826, 6.573, 22.447], [6.969, 4.821, 16.888], [8.753, 8.904, 14.684], [1.024, 5.31, 15.237], [8.425, 2.505, 15.232], [3.435, 9.37, 12.568], [0.464, 10.106, 12.878], [1.8, 7.574, 13.842], [3.323, 0.512, 17.677], [0.033, 7.93, 15.248], [3.109, 5.789, 16.84], [1.251, 6.656, 18.882], [5.907, 1.193, 13.711], [5.248, 9.25, 13.77], [4.158, 5.334, 13.069], [10.184, 9.266, 14.386], [4.17, 4.684, 14.466]]}, "run_times": ["melt and quench of 2 cells with the learned potential PET-MAD, 64 runs (160 atoms): 1,995 to 9,053 s each on 4 vCPUs (AMD EPYC, Intel Xeon).", "r²SCAN relaxation, 128 runs (160 atoms): 138 to 1,126 s each on 16 vCPUs (AMD EPYC, Intel Xeon).", "HSE06 single point, 4 runs (160 atoms): 583 to 738 s each on 16 vCPUs (Intel Xeon)."]}